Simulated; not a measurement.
{"series": "Ions by the loss of cod from Ir(cod)X, in the gas", "what_changes": "the ligand X", "about": "These values are gathered from the members' own records, and the series may have further members that aren't given here. A pair of members is compared in the methods that have both. The methods disagree on it if two put it in opposite orders, each by more than any stated margin, and it's otherwise too close to tell if one is within that margin. Signs are counted likewise. A percentage is null where the mean size is within the margin. Agreement between methods doesn't show that they're right.", "quantities": [{"quantity": "the threshold at 0 K of dissociative ionisation, in eV", "methods_and_checks": ["A threshold is the least energy that an electron has to bring for the parts at rest, with no barrier or resonance calculated, and a negative one means that the step gives out energy. Single points in PySCF, in a triple-zeta basis with diffuse functions (quadruple zeta for CCSD(T)), on ωB97X-D3(BJ) structures, with a shared spin–orbit shift and, unless the value is vertical, zero-point energy. A member may never have been made. Each ion has the lowest form that any start reached. Other isomers weren't searched for, and may lie lower. The check that follows covers only the members that are marked as within it. On 16 measured thresholds of dissociative ionisation (of halomethanes, three hydrides and three carbonyls), ωB97M-V is off by a mean of 0.25 eV (2.1%), which passes the limit of 3% that was set beforehand, as do its trends."], "members": [{"member": "e⁻ + IrCp(cod) → IrCp⁺ + cod + 2 e⁻ (X = Cp)", "ωB97M-V": 11.54, "PBE0-D3(BJ)": 11.76, "r²SCAN-D4": 11.87, "B2GP-PLYP-D3(BJ)": 12.01}, {"member": "e⁻ + Ir(MeCp)(cod) → Ir(MeCp)⁺ + cod + 2 e⁻ (X = MeCp, methylcyclopentadienyl)", "ωB97M-V": 11.4, "PBE0-D3(BJ)": 11.58, "r²SCAN-D4": 11.66, "B2GP-PLYP-D3(BJ)": 11.84}, {"member": "e⁻ + Ir(EtCp)(cod) → Ir(EtCp)⁺ + cod + 2 e⁻ (X = EtCp, ethylcyclopentadienyl)", "ωB97M-V": 11.39, "PBE0-D3(BJ)": 11.57, "r²SCAN-D4": 11.64, "B2GP-PLYP-D3(BJ)": 11.82}, {"member": "e⁻ + Ir(C5Me5)(cod) → Ir(C5Me5)⁺ + cod + 2 e⁻ (X = C5Me5, pentamethylcyclopentadienyl)", "ωB97M-V": 10.86, "PBE0-D3(BJ)": 10.92, "r²SCAN-D4": 10.84, "B2GP-PLYP-D3(BJ)": 11.19}, {"member": "e⁻ + Ir(acac)(cod) → Ir(acac)⁺ + cod + 2 e⁻ (X = acac, acetylacetonato)", "ωB97M-V": 11.78, "PBE0-D3(BJ)": 11.99, "r²SCAN-D4": 12.12, "B2GP-PLYP-D3(BJ)": 12.42}, {"member": "e⁻ + Ir(hfac)(cod) → Ir(hfac)⁺ + cod + 2 e⁻ (X = hfac, hexafluoroacetylacetonato)", "ωB97M-V": 12.9, "PBE0-D3(BJ)": 13.12, "r²SCAN-D4": 13.25, "B2GP-PLYP-D3(BJ)": 13.59}, {"member": "e⁻ + Ir(Me-amd)(cod) → Ir(Me-amd)⁺ + cod + 2 e⁻ (X = Me-amd, N,N'-dimethylacetamidinato)", "ωB97M-V": 10.9, "PBE0-D3(BJ)": 11.04, "r²SCAN-D4": 11.1, "B2GP-PLYP-D3(BJ)": 11.38}], "agreement": {"margin": 0.05, "all methods": {"on_each_member's_sign": {"agree": 7, "disagree": 0}, "on_each_pair's_order": {"agree": 19, "disagree": 0, "too_close_to_tell": 2}}, "PBE0-D3(BJ) against ωB97M-V": {"on_each_member's_sign": {"agree": 7, "disagree": 0}, "on_each_pair's_order": {"agree": 19, "disagree": 0, "too_close_to_tell": 2}, "mean_difference": 0.173, "mean_absolute_difference_as_percent_of_the_mean_size": 1.5, "mean_absolute_difference_in_changes_between_members_as_percent_of_their_mean_size": 8.3}, "r²SCAN-D4 against ωB97M-V": {"on_each_member's_sign": {"agree": 7, "disagree": 0}, "on_each_pair's_order": {"agree": 19, "disagree": 0, "too_close_to_tell": 2}, "mean_difference": 0.244, "mean_absolute_difference_as_percent_of_the_mean_size": 2.2, "mean_absolute_difference_in_changes_between_members_as_percent_of_their_mean_size": 18.3}, "B2GP-PLYP-D3(BJ) against ωB97M-V": {"on_each_member's_sign": {"agree": 7, "disagree": 0}, "on_each_pair's_order": {"agree": 19, "disagree": 0, "too_close_to_tell": 2}, "mean_difference": 0.497, "mean_absolute_difference_as_percent_of_the_mean_size": 4.3, "mean_absolute_difference_in_changes_between_members_as_percent_of_their_mean_size": 19.2}}}, {"quantity": "the threshold at 0 K of dissociative attachment, with the electron on what remains, in eV", "methods_and_checks": ["A threshold is the least energy that an electron has to bring for the parts at rest, with no barrier or resonance calculated, and a negative one means that the step gives out energy. Single points in PySCF, in a triple-zeta basis with diffuse functions (quadruple zeta for CCSD(T)), on ωB97X-D3(BJ) structures, with a shared spin–orbit shift and, unless the value is vertical, zero-point energy. A member may never have been made. Each ion has the lowest form that any start reached. Other isomers weren't searched for, and may lie lower. Thresholds of attachment aren't checked against measurements."], "members": [{"member": "e⁻ + IrCp(cod) → IrCp⁻ + cod (X = Cp)", "ωB97M-V": 4.06, "PBE0-D3(BJ)": 4.21, "r²SCAN-D4": 4.07, "B2GP-PLYP-D3(BJ)": 4.52}, {"member": "e⁻ + Ir(MeCp)(cod) → Ir(MeCp)⁻ + cod (X = MeCp, methylcyclopentadienyl)", "ωB97M-V": 4.14, "PBE0-D3(BJ)": 4.29, "r²SCAN-D4": 4.12, "B2GP-PLYP-D3(BJ)": 4.6}, {"member": "e⁻ + Ir(EtCp)(cod) → Ir(EtCp)⁻ + cod (X = EtCp, ethylcyclopentadienyl)", "ωB97M-V": 4.13, "PBE0-D3(BJ)": 4.28, "r²SCAN-D4": 4.1, "B2GP-PLYP-D3(BJ)": 4.59}, {"member": "e⁻ + Ir(C5Me5)(cod) → Ir(C5Me5)⁻ + cod (X = C5Me5, pentamethylcyclopentadienyl)", "ωB97M-V": 4.31, "PBE0-D3(BJ)": 4.43, "r²SCAN-D4": 4.21, "B2GP-PLYP-D3(BJ)": 4.76}, {"member": "e⁻ + Ir(acac)(cod) → Ir(acac)⁻ + cod (X = acac, acetylacetonato)", "note": "The doublet of Ir(acac)⁻ lies too close to its quartet to be sure of its spin.", "ωB97M-V": 4.31, "PBE0-D3(BJ)": 4.54, "r²SCAN-D4": 4.53, "B2GP-PLYP-D3(BJ)": 4.85}, {"member": "e⁻ + Ir(hfac)(cod) → Ir(hfac)⁻ + cod (X = hfac, hexafluoroacetylacetonato)", "note": "In ωB97M-V, Ir(hfac)⁻ is a mixture of spins (⟨S²⟩ is 1.35, against 0.75 for a pure doublet), and no energy is corrected for that.", "ωB97M-V": 3.34, "PBE0-D3(BJ)": 3.45, "r²SCAN-D4": 3.41, "B2GP-PLYP-D3(BJ)": 4.04}, {"member": "e⁻ + Ir(Me-amd)(cod) → Ir(Me-amd)⁻ (rearranged) + cod (X = Me-amd, N,N'-dimethylacetamidinato)", "note": "Ir(Me-amd)⁻ has 1 stretched or broken Ir–N bond (3.11 Å). So this value isn't comparable with an intact ion's. The spin–orbit shift, which is only rough for a transition metal's ions, is 0.37 eV for this value. In the reference determinant of B2GP-PLYP-D3(BJ), Ir(Me-amd)⁻ is a mixture of spins (⟨S²⟩ is 1.14, against 0.75 for a pure doublet), which makes B2GP-PLYP-D3(BJ) less sure.", "ωB97M-V": 4.06, "PBE0-D3(BJ)": 4.32, "r²SCAN-D4": 4.3, "B2GP-PLYP-D3(BJ)": 4.68}], "agreement": {"margin": 0.05, "all methods": {"on_each_member's_sign": {"agree": 7, "disagree": 0}, "on_each_pair's_order": {"agree": 13, "disagree": 3, "too_close_to_tell": 5}}, "PBE0-D3(BJ) against ωB97M-V": {"on_each_member's_sign": {"agree": 7, "disagree": 0}, "on_each_pair's_order": {"agree": 16, "disagree": 0, "too_close_to_tell": 5}, "mean_difference": 0.167, "mean_absolute_difference_as_percent_of_the_mean_size": 4.1, "mean_absolute_difference_in_changes_between_members_as_percent_of_their_mean_size": 19.2}, "r²SCAN-D4 against ωB97M-V": {"on_each_member's_sign": {"agree": 7, "disagree": 0}, "on_each_pair's_order": {"agree": 13, "disagree": 3, "too_close_to_tell": 5}, "mean_difference": 0.0557, "mean_absolute_difference_as_percent_of_the_mean_size": 2.4, "mean_absolute_difference_in_changes_between_members_as_percent_of_their_mean_size": 46.1}, "B2GP-PLYP-D3(BJ) against ωB97M-V": {"on_each_member's_sign": {"agree": 7, "disagree": 0}, "on_each_pair's_order": {"agree": 16, "disagree": 2, "too_close_to_tell": 3}, "mean_difference": 0.527, "mean_absolute_difference_as_percent_of_the_mean_size": 13.0, "mean_absolute_difference_in_changes_between_members_as_percent_of_their_mean_size": 33.0}}}]}